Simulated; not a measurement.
{"formula": "Ba3Cr2O8", "space_group": "R-3m", "property": "magnetic order and moments", "units": {"net spin moment": "μB per formula unit", "spin moment of Cr": "μB"}, "notes": ["An atom's calculated moment is the spin within a sphere whose radius is about 0.4 of its shortest bond. That isn't what is measured: in an ionic crystal it leaves out part of the ion's spin, a tenth in one test. So no difference from a measured moment is worked out.", "The measured volume is a single paper's, mostly at room temperature, and other papers' can differ from it by 1 or 2%.", "A ground state's magnetic order is among collinear orders.", "A ground state's net spin moment is of the spins alone.", "A ground state's spin moment of Cr is of the spin within an atomic sphere.", "A hybrid's magnetic order is among a few collinear orders from r²SCAN's search.", "The starting structure is a measured one from the Crystallography Open Database, with 13 atoms in the primitive cell.", "The ground states with a U are in r²SCAN+U (U = 1 eV on Cr) and PBE+U (U = 2.8 eV on Cr).", "Each ground state has the lowest of a few collinear magnetic orders, which needn't be the real crystal's.", "A method without structure_from relaxed the crystal itself. Its time sums all of its runs on this crystal, with any search of magnetic orders. A method with structure_from starts from that ground state, whose runs its time leaves out, and so does one with relaxed_again_from, which then relaxes the crystal by its own method. Runs on elements and free atoms, which many crystals share, are mostly left out too. Machines differ, so like runs' times can differ severalfold. K-points are counted before symmetry."], "notes_on_several_methods": [{"methods": ["LDA", "BLYP", "PBE", "PBEsol", "revPBE", "RPBE", "PBE+D3", "revPBE+D3"], "note": "The ground state's runs didn't search the filling of the open d or f shell, so a state of lower energy, perhaps with a gap, may have been missed."}], "calculated": {"the local density approximation": [{"method": "LDA", "program": "dft", "qualified_as": {"magnetic order": "undecided"}, "values": {"magnetic order": "ferromagnetic", "net spin moment": 2.0, "spin moment of Cr": 0.67}, "volume_above_measured_percent": -6.6, "vCPU_hours": 1.8, "longest_run": "LDA relaxation (13 atoms, 200 k-points, spin-polarised, 10 steps): 87 s on 16 vCPUs (AMD EPYC)"}], "GGAs": [{"method": "BLYP", "program": "dft", "values": {"magnetic order": "ferromagnetic", "net spin moment": 2.0, "spin moment of Cr": 0.73}, "volume_above_measured_percent": 7.1, "vCPU_hours": 1.7, "longest_run": "BLYP single point (26 atoms, 392 k-points, spin-polarised): 84 s on 16 vCPUs (Intel Xeon)"}, {"method": "PBE", "program": "dft", "values": {"magnetic order": "ferromagnetic", "net spin moment": 2.0, "spin moment of Cr": 0.72}, "volume_above_measured_percent": 2.5, "vCPU_hours": 1.8, "longest_run": "PBE relaxation (13 atoms, 200 k-points, spin-polarised, 11 steps): 54 s on 16 vCPUs (AMD EPYC)"}, {"method": "PBEsol", "program": "dft", "values": {"magnetic order": "ferromagnetic", "net spin moment": 2.0, "spin moment of Cr": 0.7}, "volume_above_measured_percent": -2.9, "vCPU_hours": 1.5, "longest_run": "PBEsol single point (52 atoms, 64 k-points, spin-polarised, light settings): 62 s on 16 vCPUs (AMD EPYC)"}, {"method": "revPBE", "program": "dft", "values": {"magnetic order": "ferromagnetic", "net spin moment": 2.0, "spin moment of Cr": 0.73}, "volume_above_measured_percent": 6.2, "vCPU_hours": 1.6, "longest_run": "revPBE relaxation (13 atoms, 200 k-points, spin-polarised, 9 steps): 92 s on 16 vCPUs (AMD EPYC)"}, {"method": "RPBE", "program": "dft", "values": {"magnetic order": "ferromagnetic", "net spin moment": 2.0, "spin moment of Cr": 0.74}, "volume_above_measured_percent": 7.6, "vCPU_hours": 1.6, "longest_run": "RPBE relaxation (13 atoms, 420 k-points, spin-polarised, 2 steps): 95 s on 16 vCPUs (Intel Xeon)"}], "GGAs with dispersion forces": [{"method": "PBE+D3", "program": "dft", "values": {"magnetic order": "ferromagnetic", "net spin moment": 2.0, "spin moment of Cr": 0.72}, "volume_above_measured_percent": -0.1, "vCPU_hours": 1.8, "longest_run": "PBE+D3 relaxation (13 atoms, 486 k-points, spin-polarised, 2 steps): 74 s on 16 vCPUs (AMD EPYC)"}, {"method": "revPBE+D3", "program": "dft", "values": {"magnetic order": "ferromagnetic", "net spin moment": 2.0, "spin moment of Cr": 0.72}, "volume_above_measured_percent": 1.0, "vCPU_hours": 2.2, "longest_run": "revPBE+D3 relaxation (13 atoms, 200 k-points, spin-polarised, 9 steps): 2.5 min on 16 vCPUs (AMD EPYC)"}], "meta-GGAs": [{"method": "r²SCAN", "program": "dft", "qualified_as": {"magnetic order": "undecided", "net spin moment": "in its own antiferromagnetic order"}, "values": {"magnetic order": "antiferromagnetic", "net spin moment": 0.0, "spin moment of Cr": 0.74}, "volume_above_measured_percent": 0.0, "vCPU_hours": 4.8, "longest_run": "r²SCAN relaxation (13 atoms, 100 k-points, spin-polarised, 14 steps): 3.1 min on 16 vCPUs (AMD EPYC)"}, {"method": "r²SCAN+D3", "program": "dft", "qualified_as": {"magnetic order": "undecided", "net spin moment": "in its own antiferromagnetic order"}, "values": {"magnetic order": "antiferromagnetic", "net spin moment": 0.0, "spin moment of Cr": 0.74}, "volume_above_measured_percent": -1.1, "vCPU_hours": 4.6, "longest_run": "r²SCAN+D3 single point with band energies (26 atoms, 392 k-points, bands at 20 k-points, spin-polarised): 2.5 min on 16 vCPUs (AMD EPYC)"}, {"method": "r²SCAN+D4", "program": "dft", "qualified_as": {"magnetic order": "undecided", "net spin moment": "in its own antiferromagnetic order"}, "values": {"magnetic order": "antiferromagnetic", "net spin moment": 0.0, "spin moment of Cr": 0.74}, "volume_above_measured_percent": -0.9, "vCPU_hours": 5.0, "longest_run": "r²SCAN+D4 relaxation (13 atoms, 192 k-points, spin-polarised, 8 steps): 3.1 min on 16 vCPUs (AMD EPYC)"}, {"method": "r²SCAN+rVV10", "program": "dft", "qualified_as": {"magnetic order": "undecided", "net spin moment": "in its own antiferromagnetic order"}, "values": {"magnetic order": "antiferromagnetic", "net spin moment": 0.0, "spin moment of Cr": 0.74}, "volume_above_measured_percent": -1.6, "vCPU_hours": 5.3, "longest_run": "r²SCAN+rVV10 relaxation (13 atoms, 100 k-points, spin-polarised, 13 steps): 3.4 min on 16 vCPUs (AMD EPYC)"}], "functionals with a Hubbard U": [{"method": "PBE+U", "program": "dft", "values": {"magnetic order": "ferromagnetic", "net spin moment": 2.0, "spin moment of Cr": 0.77}, "volume_above_measured_percent": 2.8, "vCPU_hours": 4.1, "longest_run": "PBE+U single point (52 atoms, 60 k-points, spin-polarised): 5.4 min on 16 vCPUs (AMD EPYC)", "notes_on_the_results": {"notes": ["Its relaxed structure has space group C2."]}}, {"method": "r²SCAN+U", "program": "dft", "values": {"magnetic order": "ferromagnetic", "net spin moment": 2.0, "spin moment of Cr": 0.77}, "volume_above_measured_percent": 0.1, "vCPU_hours": 7.4, "longest_run": "r²SCAN+U single point (52 atoms, 60 k-points, spin-polarised): 11 min on 16 vCPUs (AMD EPYC)", "notes_on_the_results": {"notes": ["Its relaxed structure has space group C2."]}}], "hybrid functionals": [{"method": "B3LYP", "program": "dft", "qualified_as": {"magnetic order": "undecided", "net spin moment": "in its own antiferromagnetic order"}, "values": {"magnetic order": "antiferromagnetic", "net spin moment": 0.0, "spin moment of Cr": 0.74}, "volume_above_measured_percent": 4.0, "vCPU_hours": 25, "longest_run": "B3LYP relaxation (26 atoms, 25 k-points, spin-polarised, 7 steps): 22 min on 16 vCPUs (AMD EPYC)"}, {"method": "HSE06", "program": "dft", "qualified_as": {"magnetic order": "undecided", "net spin moment": "in its own antiferromagnetic order"}, "values": {"magnetic order": "antiferromagnetic", "net spin moment": 0.0, "spin moment of Cr": 0.75}, "volume_above_measured_percent": 0.2, "vCPU_hours": 25, "longest_run": "HSE06 relaxation (26 atoms, 25 k-points, spin-polarised, 6 steps): 18 min on 16 vCPUs (AMD EPYC)"}, {"method": "HSE06+D3", "program": "dft", "qualified_as": {"magnetic order": "undecided", "net spin moment": "in its own antiferromagnetic order"}, "values": {"magnetic order": "antiferromagnetic", "net spin moment": 0.0, "spin moment of Cr": 0.75}, "volume_above_measured_percent": -3.1, "vCPU_hours": 29, "longest_run": "HSE06+D3 relaxation (26 atoms, 25 k-points, spin-polarised, 6 steps): 25 min on 16 vCPUs (AMD EPYC)"}, {"method": "HSEsol", "program": "dft", "qualified_as": {"magnetic order": "undecided", "net spin moment": "in its own antiferromagnetic order"}, "values": {"magnetic order": "antiferromagnetic", "net spin moment": 0.0, "spin moment of Cr": 0.74}, "volume_above_measured_percent": -3.5, "vCPU_hours": 28, "longest_run": "HSEsol relaxation (26 atoms, 25 k-points, spin-polarised, 7 steps): 42 min on 16 vCPUs (Intel Xeon)"}, {"method": "PBE0", "program": "dft", "qualified_as": {"magnetic order": "undecided", "net spin moment": "in its own antiferromagnetic order"}, "values": {"magnetic order": "antiferromagnetic", "net spin moment": 0.0, "spin moment of Cr": 0.75}, "volume_above_measured_percent": 0.1, "vCPU_hours": 29, "longest_run": "PBE0 relaxation (26 atoms, 25 k-points, spin-polarised, 6 steps): 38 min on 16 vCPUs (Intel Xeon)"}, {"method": "r²SCAN0", "program": "dft", "qualified_as": {"magnetic order": "undecided", "net spin moment": "in its own antiferromagnetic order"}, "values": {"magnetic order": "antiferromagnetic", "net spin moment": 0.0, "spin moment of Cr": 0.78}, "volume_above_measured_percent": -1.3, "vCPU_hours": 30, "longest_run": "r²SCAN0 single point with band energies (26 atoms, 30 k-points, bands at 2 k-points, spin-polarised): 23 min on 16 vCPUs (AMD EPYC)"}, {"method": "r²SCANh", "program": "dft", "qualified_as": {"magnetic order": "undecided", "net spin moment": "in its own antiferromagnetic order"}, "values": {"magnetic order": "antiferromagnetic", "net spin moment": 0.0, "spin moment of Cr": 0.76}, "volume_above_measured_percent": -0.4, "vCPU_hours": 20, "longest_run": "r²SCANh relaxation (26 atoms, 25 k-points, spin-polarised, 5 steps): 14 min on 16 vCPUs (AMD EPYC)"}]}}